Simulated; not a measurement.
{"material": "amorphous W₇₈Ti₂₂", "family": "amorphous metals", "design": {"base": "W", "second": "Ti", "second_percent": 22, "third": null, "third_percent": 0, "fourth": null, "fourth_percent": 0}, "nominal_atomic_percent": {"Ti": 22.0, "W": 78.0}, "method": "One cell of this glass, which learned potentials quenched from the melt and DFT then relaxed. One cell's values scatter about the glass's. So fast a quench leaves more disorder than a real glass has, and the composition may really crystallise or unmix. VASP then calculated the cells in r²SCAN at one k-point, without spin. A cell counts as relaxed if no force is over 0.15 eV/Å. For the moduli, our DFT code relaxed the atoms of this cell further, to a tolerance of 0.01 eV/Å, in r²SCAN at one k-point, at VASP's volume and with spin treated as in VASP. No atom moved by more than 0.02 Å. Our DFT code then relaxed the atoms again under each of six strains, at ±1%. A cell gives no moduli if an atom then moves by over 0.15 Å. One k-point is coarse for a metal, so a finer mesh could move the moduli either way. The moduli are Voigt's averages, an upper bound. Neighbours are counted within the mean of their solid-angle shells, and their means are over the atoms. The mean bond length averages each kind of bond's median. The formation energy is from the elements' crystals and molecules, whose runs had their own cutoff and k-meshes, with no correction.", "check_against_measurements": {"summary": "Against measurements on amorphous metals, this method's mean error, and its root-mean-square error in a change, were: density 3% high and 9% (31 cases); Young's modulus 9% low and 17% (58 cases, and 2 with no value). Over amorphous materials of all sorts, they were 1% high and 2% for 50 bond lengths, and 1% high and 13% for 53 coordination numbers. No formation energy or thermal conductivity was compared. Magnetisations were compared almost only for alloys rich in Fe, Co and Ni. The spins start parallel, so a dilute alloy can keep a moment here and really be no ferromagnet, as Co₄₅Y₅₅ did, with 0.12 T. Moduli for which DFT relaxed the atoms under strain, as here, weren't compared with measurements. In those that were, a learned potential proposed how the atoms shift, which relaxes them less fully, and so gives stiffer values. So this record's method is probably further below measured moduli, on average, than that comparison shows.", "properties": {"density": {"bar": "missed, with an error in a change of 9%, against a bar of 5.5% and 80% for predicting no change", "least_change_taken_as_resolved": "10%"}, "Young's modulus": {"bar": "unchecked", "least_change_taken_as_resolved": "22%"}}}, "atoms_in_the_cell": {"Ti": 22, "W": 78}, "density_g_per_cm3": 15.444, "youngs_modulus_gpa": 146.045, "mean_coordination": 12.78, "mean_bond_length_angstrom": 2.888, "formation_energy_ev_per_atom": 0.304, "bulk_modulus_gpa": 226.955, "shear_modulus_gpa": 52.43, "failures": [], "structure_from_the_learned_potential": {"cubic_cell_side_angstrom": 11.842, "positions_angstrom": {"Ti": [[3.197, 9.115, 1.036], [8.825, 7.635, 5.71], [1.262, 6.97, 1.959], [7.663, 10.077, 6.77], [3.116, 3.092, 8.557], [11.048, 8.01, 4.058], [4.56, 0.801, 4.381], [7.94, 3.63, 5.45], [4.081, 3.201, 11.666], [10.35, 4.963, 5.478], [0.421, 4.342, 7.411], [11.186, 10.991, 9.668], [7.982, 5.284, 7.657], [0.591, 11.266, 6.942], [11.251, 7.058, 7.282], [7.563, 11.465, 0.878], [4.469, 0.144, 1.132], [9.417, 0.829, 10.972], [5.986, 3.595, 9.333], [5.026, 5.064, 6.852], [3.883, 5.507, 9.695], [5.194, 10.244, 6.155]], "W": [[8.463, 7.885, 8.476], [8.922, 6.171, 3.529], [8.485, 6.248, 10.778], [5.988, 9.191, 8.896], [8.902, 9.269, 2.549], [0.754, 8.483, 11.454], [3.098, 3.077, 5.773], [0.897, 3.717, 4.471], [10.386, 5.357, 9.027], [3.982, 7.664, 5.214], [7.8, 8.724, 11.452], [2.459, 5.659, 7.039], [5.414, 7.322, 11.71], [1.304, 8.582, 6.364], [7.483, 0.933, 6.018], [9.882, 3.26, 3.196], [8.367, 10.546, 9.589], [0.525, 1.887, 7.153], [5.415, 2.236, 7.048], [4.495, 7.403, 2.589], [9.242, 4.915, 1.055], [5.91, 11.808, 8.378], [1.279, 6.62, 9.323], [0.25, 9.697, 1.88], [6.156, 6.565, 9.279], [0.01, 10.764, 4.257], [1.554, 1.071, 4.811], [7.86, 1.532, 3.533], [6.889, 11.03, 3.727], [6.55, 4.5, 11.76], [9.783, 3.103, 7.456], [7.913, 1.83, 8.615], [1.571, 0.564, 9.381], [8.333, 2.362, 0.994], [11.055, 2.847, 0.513], [1.74, 4.167, 1.386], [10.424, 1.556, 5.156], [10.228, 7.501, 1.152], [6.531, 1.464, 11.012], [11.353, 2.291, 9.74], [1.08, 9.187, 8.864], [3.325, 5.237, 4.104], [7.279, 4.184, 2.674], [6.318, 7.574, 6.7], [3.443, 10.472, 8.523], [4.129, 1.006, 10.02], [2.237, 11.538, 2.504], [6.219, 5.961, 4.38], [0.081, 0.139, 0.264], [11.422, 5.198, 2.673], [1.361, 4.136, 10.328], [3.446, 8.361, 10.266], [9.912, 0.343, 2.193], [0.341, 1.768, 2.604], [2.027, 1.745, 0.108], [6.084, 9.42, 1.588], [2.726, 10.537, 5.371], [7.249, 6.843, 1.667], [3.206, 0.727, 7.046], [10.372, 9.534, 7.296], [5.313, 10.48, 11.018], [3.208, 2.486, 2.796], [10.489, 8.147, 9.995], [8.932, 3.571, 10.429], [1.018, 6.288, 4.93], [9.377, 10.731, 4.908], [10.008, 10.123, 0.135], [4.402, 10.008, 3.447], [9.666, 0.219, 7.634], [2.759, 6.256, 0.03], [3.741, 7.82, 7.757], [2.008, 8.699, 3.661], [5.445, 3.389, 4.407], [4.714, 4.951, 1.824], [5.798, 2.241, 1.827], [11.548, 5.715, 11.571], [6.743, 8.513, 4.198], [2.351, 10.82, 11.256]]}}, "structure_relaxed_by_dft": {"cubic_cell_side_angstrom": 11.829, "positions_angstrom": {"Ti": [[3.201, 9.08, 1.045], [8.846, 7.695, 5.744], [1.274, 7.01, 1.969], [7.631, 10.012, 6.768], [2.868, 2.927, 8.77], [10.984, 8.085, 4.022], [4.541, 0.792, 4.381], [7.918, 3.481, 5.52], [4.1, 3.245, 11.626], [10.343, 4.802, 5.568], [0.569, 4.358, 7.503], [11.148, 11.025, 9.589], [7.942, 5.21, 7.615], [0.455, 11.246, 6.803], [11.174, 6.937, 7.309], [7.547, 11.471, 0.856], [4.466, 0.127, 1.16], [9.406, 0.895, 10.857], [5.843, 3.48, 9.277], [5.031, 5.077, 6.888], [3.786, 5.461, 9.586], [5.199, 10.278, 6.14]], "W": [[8.431, 7.827, 8.479], [8.967, 6.144, 3.603], [8.526, 6.289, 10.778], [5.98, 9.107, 8.905], [8.873, 9.34, 2.526], [0.78, 8.477, 11.425], [3.105, 3.145, 5.847], [0.911, 3.689, 4.533], [10.409, 5.244, 9.105], [3.928, 7.671, 5.2], [7.822, 8.753, 11.461], [2.497, 5.72, 6.808], [5.474, 7.334, 11.693], [1.205, 8.537, 6.346], [7.455, 0.755, 5.933], [9.879, 3.261, 3.169], [8.405, 10.487, 9.524], [0.554, 1.879, 7.16], [5.521, 2.24, 6.885], [4.536, 7.404, 2.621], [9.233, 4.939, 1.03], [5.868, 11.8, 8.386], [1.271, 6.622, 9.31], [0.263, 9.708, 1.83], [6.139, 6.395, 9.304], [0.007, 10.925, 4.089], [1.619, 1.122, 4.8], [7.918, 1.524, 3.469], [6.832, 11.042, 3.707], [6.556, 4.529, 11.733], [9.854, 3.034, 7.548], [7.799, 1.848, 8.546], [1.59, 0.437, 9.302], [8.32, 2.377, 0.964], [11.032, 2.946, 0.469], [1.755, 4.181, 1.434], [10.449, 1.528, 5.129], [10.233, 7.564, 1.191], [6.523, 1.466, 10.957], [11.53, 2.305, 9.755], [1.099, 9.192, 8.84], [3.325, 5.231, 4.08], [7.292, 4.199, 2.72], [6.278, 7.561, 6.741], [3.47, 10.441, 8.544], [4.11, 0.915, 10.1], [2.212, 11.555, 2.453], [6.203, 5.988, 4.406], [0.064, 0.229, 0.234], [11.425, 5.201, 2.669], [1.351, 4.196, 10.516], [3.46, 8.31, 10.27], [9.947, 0.336, 2.171], [0.344, 1.849, 2.541], [2.053, 1.775, 0.063], [6.078, 9.413, 1.608], [2.666, 10.531, 5.369], [7.317, 6.857, 1.701], [3.232, 0.732, 7.06], [10.356, 9.449, 7.33], [5.319, 10.425, 10.99], [3.207, 2.491, 2.818], [10.482, 8.154, 9.991], [8.825, 3.556, 10.385], [0.919, 6.278, 4.891], [9.441, 10.655, 4.975], [10.009, 10.166, 0.082], [4.36, 10.012, 3.453], [9.564, 0.216, 7.562], [2.805, 6.221, 0.061], [3.695, 7.884, 7.736], [1.948, 8.75, 3.637], [5.41, 3.419, 4.405], [4.758, 4.948, 1.849], [5.808, 2.248, 1.818], [11.594, 5.86, 11.647], [6.719, 8.521, 4.223], [2.372, 10.784, 11.26]]}}, "run_times": ["tight r²SCAN relaxation in our DFT code, 6 runs (100 atoms): 42 to 81 s each on 16 vCPUs (AMD EPYC, Intel Xeon).", "r²SCAN relaxations in our DFT code at a strain of each sign, 27 runs (100 atoms): 70 to 274 s each on 16 vCPUs (AMD EPYC, Intel Xeon)."]}